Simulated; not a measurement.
{"formula": "In2Te3", "space_group": "Cm", "property": "lattice thermal conductivity", "of": {"temperature_K": 300}, "method": {"name": "harmonic phonons by finite displacements in r²SCAN+rVV10", "program": "Our DFT code for the forces and phonopy 4.13 for the interpolation, with our own scripts for the force constants and sums", "known_error": "In our tests of r²SCAN, 11 of 136 crystals with a measured structure had an imaginary mode, and in 7 crystals whose lowest mode was at 20i to 73i cm⁻¹, VASP's lay within 9 cm⁻¹ of it."}, "notes": ["Wavevectors q are in the reciprocal axes of the conventional cell.", "The values leave out spin–orbit coupling.", "The remaining notes are on the crystal's structure and ground state.", "With spin–orbit coupling a gap in r²SCAN+rVV10 is usually too narrow, so it needn't be nearer the real one than the gap without."], "caution": "Some of these results are doubtful; see the notes after them.", "structure": {"cell": {"a": 7.548, "b": 4.26, "c": 10.319, "beta": 87.28}, "sites": [["In", "2a", 0, 0, 0], ["In", "2a", 0.2747, 0, 0.5891], ["Te", "2a", -0.0414, 0, 0.4523], ["Te", "2a", 0.4959, 0, 0.8009], ["Te", "2a", 0.6729, 0, 0.1419]], "relaxed_in": "r²SCAN+rVV10", "starting_structure": "a calculated one from the Alexandria database"}, "values": {"conductivity_W_per_m_K": null}, "ground_state": {"method": "r²SCAN+rVV10", "program": "our DFT code", "energy_above_hull_meV_per_atom": 39, "magnetic_order": "none"}, "notes_on_the_results": {"notes": ["No conductivity was calculated, since the Boltzmann equation needs every phonon to be real.", "There are imaginary modes at 1 of the 6 wavevectors that were calculated. The lowest calculated mode is 7i cm⁻¹ at q = (0, 0, 1/2). It has 54% of its kinetic energy on Te and 46% on In, and moves the atoms mostly along b. In moves furthest. So the crystal would probably distort at 0 K, unless zero-point motion prevents it. Heat can make such a structure stable, which harmonic phonons can't show.", "The remaining notes are on the crystal's structure and ground state.", "The crystal's relaxation moved far from the starting structure.", "The crystal lies 39 meV per atom above another structure of this formula, one from our own calculations in space group Cc.", "In r²SCAN+rVV10, a gap as narrow as this crystal's is often half the real one, or less."]}, "run_times": {"this_property": ["Our DFT code, r²SCAN+rVV10 single point, 81 runs: from 10 s (5 atoms, 336 k-points) to 67 s (10 atoms, 168 k-points) on 16 vCPUs, summing to 32 min.", "Our DFT code, r²SCAN DFPT permittivity and Born charges with their ground state (5 atoms, 128 k-points, 864-point k-mesh for the density and further k-points of its own for the field's response): 2.9 min on 16 vCPUs (Intel Xeon).", "phonopy, phonon spectrum and thermal properties from given force constants (5 atoms): 2 s on 4 vCPUs (AMD EPYC).", "phonopy, phonon density of states from given force constants (5 atoms): 1 s on 4 vCPUs (AMD EPYC).", "Together these used 9.3 vCPU-hours."]}}